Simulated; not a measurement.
{"formula": "Ag2HgI4", "space_group": "P-42m", "property": "point defect", "of": {"defect": "Hg vacancy"}, "method": {"name": "r²SCAN+rVV10 supercell at one k-point, searched from several starting structures in PBEsol, corrected for its size, and set against HSE06's band edges", "program": "VASP 6.6.1, with our DFT code for the band edges and the permittivity, and pydefect 0.10.1 for the correction", "known_error": "This sort of defect wasn't checked systematically, but donors' levels deeper than 0.1 eV were 0.4 eV from measured ones on average, and anion vacancies' 0.6 eV, and localised holes were up to 0.8 eV too deep; formation energies were 0.5 eV off for Schottky and Frenkel pairs, nearly all in halides, and a like calculation of neutral oxygen vacancies was 0.8 eV off."}, "notes": ["Charges from +2 to −2 were calculated, in a supercell of 56 atoms whose images lie 12.7 Å apart. There, at one mean-value k-point, away from Γ, VASP relaxed 26 defect structures with PBEsol, and then, with r²SCAN+rVV10, the best at each charge that the defect held. A relaxation stops, often at its first step in the second functional, once it is predicted to gain under 4 meV more in the first or 8 meV in the second, and that gain is counted. One that runs out of steps may have up to 50 meV left. The size correction (after Kumagai and Oba) uses a static permittivity of 8.7 to 9.2 by axis.", "Only the nearest neighbours are listed, so longer bonds may be left out.", "The remaining notes are on the crystal's structure and ground state.", "r²SCAN+rVV10 puts Cu's and Ag's filled d levels too high, so such a compound's gap is typically 1 to 2 eV too narrow, and can close.", "With spin–orbit coupling a gap in r²SCAN+rVV10 is usually too narrow, so it needn't be nearer the real one than the gap without."], "caution": "Some of these results are doubtful; see the notes after them.", "structure": {"cell": {"a": 6.369, "c": 6.322}, "sites": [["Ag", "2e", 0.5, 0, 0], ["Hg", "1b", 0.5, 0.5, 0.5], ["I", "4n", 0.2319, 0.2319, 0.2668]], "relaxed_in": "r²SCAN+rVV10", "starting_structure": "a calculated one from the Materials Project"}, "values": {"host_band_gap_eV": 2.03, "stable_charges": [0, -1, -2], "further_charges_may_be_stable": true, "transition_levels": [{"charges": "0/-1", "above_valence_band_eV": null, "below_conduction_band_eV": null}, {"charges": "-1/-2", "above_valence_band_eV": 1.31, "below_conduction_band_eV": 0.72, "kind": "hole localised at the defect"}], "formation_energy_with_fermi_level_at_valence_band_top_eV": {"0": 1.99, "-1": 2.27, "-2": 3.58}, "formation_energy_with_fermi_level_in_mid_gap_eV": 1.25, "growth_for_these_energies": {"chemical_potentials_from_elements_at_0_K_eV": {"Hg": -0.18}, "in_equilibrium_with": ["the phases into which the crystal would decompose, in its place", "solid HgI₂ from the Materials Project", "solid HgI from the Materials Project"]}, "unpaired_electrons": {"0": 0, "-1": 1, "-2": 0}, "capture_of_a_carrier": {"charge_before": -1, "captures": "electron", "zero_phonon_line_eV": 0.72, "relaxation_energy_eV": 0.56, "mean_phonon_energy_meV": 11, "huang_rhys_factor": 50.6, "classical_barrier_to_nonradiative_capture_eV": 0.01, "emission_peak_if_radiative_eV": null, "emission_width_at_300_K_eV": null}}, "ground_state": {"method": "r²SCAN+rVV10", "program": "our DFT code", "energy_above_hull_meV_per_atom": 9, "magnetic_order": "none"}, "notes_on_the_results": {"notes": ["Aligned by the mean electrostatic potential, HSE06's valence-band top lies 0.41 eV below r²SCAN+rVV10's, and its conduction-band bottom 0.28 eV above r²SCAN+rVV10's, whose gap is 1.34 eV with the supercell's settings. These values leave out spin–orbit coupling, which narrows the ground state's gap by 0.22 eV. Unless it is said below, a deep level stays put while those edges move, so its depth changes by that edge's shift.", "The level (0/−1) isn't settled, since if the localised hole comes out too deep, it comes out too near the valence band. The crossing (0/−2) doesn't depend on that, and lies 0.80 eV above the valence-band top. At the level (−1/−2) the hole is localised on a pair of I that were 4.58 Å apart. Its energy is taken from the orbital that it empties, in the distorted cell with that orbital filled, since r²SCAN would spread it out, and moves with the valence-band top from r²SCAN to HSE06.", "At a charge of −2, its 4 nearest I (at first 2.83 Å away) move about 0.15 Å inwards. At a charge of 0, one I atom nearby moves 3.5 Å, into the empty site, and then has 2 I at 2.91 Å. At a charge of −1 the defect has the localised hole. It is shared by two I, which close from 4.58 to 3.44 Å and hold 39% of its orbital each.", "By these energies the crystal can't form from I₂ at 1000 K and 1 bar (−1.06 eV for I), so, of the growths that its competing phases allow, the one that needs the least of that gas is taken, whether or not it is the best. These energies put the crystal 9 meV per atom above its competing phases of other formulas, which is within the functional's error, so it is taken as level with them, which narrows the chemical potentials' range or fixes them.", "At a charge of −1 the defect can capture an electron from the conduction-band bottom, which frees 0.72 eV. The atoms then move, by 11.1 amu^½ Å in mass-weighted distance, and give 0.56 eV to phonons, so the emission peaks at 0.16 eV. Of that relaxation, 0.09 eV is the correction for the cell's size, mostly for the ions' polarisation beyond it. The motion and its forces are only those within the cell. By the forces that set off that motion, the phonons' mean energy is 11 meV, and so the Huang–Rhys factor is 51. That makes the band 0.18 eV wide at half its height in the cold, and 0.40 eV at 300 K. The two states' parabolas cross 0.01 eV up, which is the classical barrier to capture without light. Any error in HSE06's gap passes into these energies. Stiff modes rule the phonons' mean energy, so the Huang–Rhys factor is a lower bound. By these energies so much of what the capture frees goes to phonons that it would hardly give light, so its peak and width are only for information. In our tests in GaN, this method's emission peaks were 0.15 to 0.9 eV too low.", "At a charge of 0 or above, the vacancy's holes can bond the anions around it in many ways. So further starting structures brought those anions together, or moved one towards the empty site. The most promising new structures, if any, were also relaxed in r²SCAN+rVV10, and count where it finds them clearly lower. A still lower one isn't ruled out. At a charge of +1, r²SCAN+rVV10's own state would be stable. It is left out, since this method can't put a further hole's energy on the same footing as the trapped first one's, so the defect may well turn positive.", "These further numbers aren't settled. A state at a charge of +1 isn't counted, since this method can't put a further, loosely held hole on the same footing as the trapped first one. If it is counted, then by r²SCAN+rVV10's own states, at +2, +1, 0, −1 and −2, without the trapped one, (+1/0) lies 0.41 eV above the valence-band top.", "With the Fermi level at the conduction-band bottom, Ag on Hg's site and a distant vacancy of Ag together cost 0.9 eV less, so there this vacancy may turn into such a pair.", "These numbers aren't settled, and are only for information. Counted from the valence-band top, the runs put the level (0/−1) at 0.28 eV.", "With the Fermi level less than 0.24 eV below the conduction-band bottom its energy is below zero, so it would form until it had pushed the Fermi level back.", "Another form of this crystal is 4 meV per atom lower, so this one may be unstable to a distortion that this supercell can't hold."]}, "run_times": {"this_property": ["Our DFT code, r²SCAN single point, 2 runs (7 atoms): 8 s (36 k-points) and 16 s (150 k-points) on 4 vCPUs (AMD EPYC).", "Our DFT code, r²SCAN single point with band energies, 2 runs (7 atoms, 36 k-points): 8 s (bands at 3 k-points) and 19 s (bands at 46 k-points) on 4 vCPUs (AMD EPYC).", "Our DFT code, HSE06 single point with band energies (7 atoms, 54 k-points, bands at 2 k-points): 78 s on 16 vCPUs (Intel Xeon).", "Our DFT code, r²SCAN single point with band energies (7 atoms, 5×5×5 k-mesh, bands at 4 k-points): 14 s on 4 vCPUs (Intel Xeon).", "Our DFT code, r²SCAN DFPT Γ-point phonons, permittivity and Born charges with their ground state (7 atoms, 5×5×5 k-mesh, further k-points of its own for the field's response): 60 s on 16 vCPUs (Intel Xeon).", "pydefect, finite-size charge corrections, 30 runs: 1 to 5 s each on 4 vCPUs, summing to 70 s.", "Its runs, timed or not, include those on the perfect crystal, and any on an element, but not those behind its hull of competing phases."]}}